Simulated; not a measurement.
{"formula": "Ba3Ga2Te6", "space_group": "C2/c", "property": "relaxed structure and formation energy", "method": {"name": "r²SCAN+rVV10", "program": "dft"}, "notes": ["A learned potential took the relaxation's first steps, and DFT finished it. No distortion of lower symmetry was looked for, except any that an order of spins or orbitals brings, so the crystal may be unstable against one.", "The values with spin–orbit coupling rest on a further run, with no atom moved. All the others leave it out.", "The hull is built from a list of measured and predicted phases of these elements, in the same method. Most of those were relaxed by a learned potential and then loosely by DFT, which in a few left the potential's cell as it was.", "A label such as Ba1 counts that element's sites, in the structure's order.", "The formation energy is relative to bcc Ba, α-Ga and trigonal Te.", "Our list of phases has no other structure of this formula, so none was compared.", "The gap in r²SCAN+rVV10 is typically 20 to 30% too narrow, by our tests.", "With spin–orbit coupling a gap in r²SCAN+rVV10 is usually too narrow, so it needn't be nearer the real one than the gap without."], "caution": "Some of these results are doubtful; see the notes after them.", "values": {"formation_energy_eV_per_atom": -1.324, "energy_above_hull_meV_per_atom": 37, "cohesive_energy_eV_per_atom": 3.85, "band_gap_eV": 1.44, "gap_is_direct": true, "least_direct_gap_eV": 1.44, "density_g_per_cm3": 5.44, "volume_Å3_per_atom": 36.57, "magnetic_order": "none", "formation_energy_with_spin_orbit_eV_per_atom": -1.318, "band_gap_with_spin_orbit_eV": 1.29, "least_direct_gap_with_spin_orbit_eV": 1.29, "dimensions_of_bonding": 3, "is_polar": false, "nearest_neighbours_Å": {"Ga–Te": 2.59, "Ba–Te": 3.45}, "neighbours": {"Ba1": "8 Te at 3.45 to 3.80 Å", "Ba2": "7 Te at 3.48 to 3.77 Å [1 more Te at 4.48 Å]", "Ga": "4 Te (2 at 2.59, 1 at 2.65 and 1 at 2.69 Å) [GaTe₄ tetrahedron, angles 99 to 118°]", "Te1": "1 Ga at 2.59 Å and 4 Ba at 3.45 to 3.54 Å", "Te2": "1 Ga at 2.59 Å and 4 Ba at 3.51 to 3.64 Å", "Te3": "2 Ga at 2.65 and 2.69 Å (81° apart) and 3 Ba (1 at 3.71, 1 at 3.77 and 1 at 3.80 Å)"}, "shortest_distances_of_other_pairs_Å": {"Ga–Ga": 3.45}, "lowest_mixture_of_other_formulas": [{"formula": "BaGa2Te4", "space_group": "P4/nbm", "share_of_atoms": 0.636, "formation_energy_eV_per_atom": -0.932, "structure_is_by_analogy": true}, {"formula": "BaTe", "space_group": "Fm-3m", "share_of_atoms": 0.364, "formation_energy_eV_per_atom": -2.114, "structure_is_from": "the Materials Project"}], "energy_above_that_mixture_meV_per_atom": 37}, "structure": {"cell": {"a": 10.099, "b": 15.789, "c": 10.092, "beta": 90.97}, "sites": [["Ba", "4e", 0, 0.0381, 0.25], ["Ba", "8f", 0.0861, 0.3575, 0.0148], ["Ga", "8f", 0.1837, 0.1581, 0.5633], ["Te", "8f", 0.0705, 0.137, 0.9544], ["Te", "8f", 0.1757, 0.4603, 0.3265], ["Te", "8f", 0.22, 0.3072, 0.6776]], "relaxed_in": "r²SCAN+rVV10", "before_relaxation": {"source": "a guess, made by putting other elements into another crystal's structure, and relaxing or resizing it with learned potentials", "space_group": "C2/c", "cell": {"a": 10.183, "b": 15.892, "c": 10.188, "beta": 91.06}, "sites": [["Ba", "4e", 0, 0.0346, 0.25], ["Ba", "8f", 0.089, 0.36, 0.0103], ["Ga", "8f", 0.1847, 0.1605, 0.5647], ["Te", "8f", 0.0671, 0.1384, 0.9601], ["Te", "8f", 0.1768, 0.4565, 0.323], ["Te", "8f", 0.2143, 0.3114, 0.6739]]}}, "notes_on_the_results": {"notes": ["Through its 8 Te, Ba1 shares faces with 2 Ba, edges with 4 Ba and 4 Ga, and corners with 8 Ba and 2 Ga. Through its 7 Te, Ba2 shares a face with 1 Ba, edges with 5 Ba and 2 Ga, and corners with 6 Ba and 5 Ga. Through its 4 Te, Ga shares edges with 4 Ba and 1 Ga, and corners with 6 Ba.", "The relaxed crystal is itself among the listed phases, one built by analogy with a form of Ba₃Ga₂S₆.", "No moments survive from a start with parallel spins.", "The band gap is direct, at Γ.", "Its band edges weren't searched for again with spin–orbit coupling, so its gap with that may be too wide."], "on_the_method": {"known_error": "On compounds with a large volume per atom in our tests, it missed measured formation enthalpies by 0.06 eV per atom and volumes by 1.7% on average. Its competing phases and elements may have used any of our builds. Put on one zero, their energies agreed within 0.13 meV per atom in nine of ten, but about one magnetic run in fifty ended in another state."}}, "run_times": {"relaxation_and_ground_state": ["The learned potential PET-MAD, first guess at the structure, which DFT may not use (22 atoms): 15 s on 4 vCPUs (AMD EPYC).", "r²SCAN+rVV10 single point (22 atoms, 18 k-points, spin-polarised): 14 s on 16 vCPUs (AMD EPYC).", "r²SCAN+rVV10 single point (22 atoms, 8 k-points): 19 s on 4 vCPUs (AMD EPYC).", "r²SCAN+rVV10 relaxation, 2 runs (22 atoms): 19 s (48 k-points, 2 steps) and 20 s (18 k-points, 8 steps) on 16 vCPUs (AMD EPYC).", "r²SCAN+rVV10 single point with band energies, 2 runs (22 atoms, 18 k-points): 12 s (bands at 5 k-points) and 20 s (bands at 24 k-points) on 16 vCPUs (AMD EPYC).", "r²SCAN+rVV10+SOC single point with band energies (22 atoms, 8 k-points, bands at 9 k-points): 29 s on 16 vCPUs (AMD EPYC).", "Together these used 33 vCPU-minutes."]}}